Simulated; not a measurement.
{"formula": "LaRhSe3", "space_group": "Pnma", "property": "refractive index and optical absorption", "method": {"name": "r²SCAN by independent particles, moved to HSE06's gap, without excitons, local fields, phonons or spin–orbit coupling", "program": "dft", "known_error": "In our tests on 54 crystals with direct gaps over 1.2 eV, it missed the refractive index measured below the gap by 3% on average, while Abbe numbers were about a quarter too high, and absorption near the edge was often only half the measured."}, "notes": ["r²SCAN misplaces the f levels of La, so the transitions from or to them are unreliable.", "The onsets share the error of HSE06's gap. In our tests on 13 compounds of Ru, Rh or Os without moments, to which it gave under 2.3 eV, HSE06's gap was always wider than the measured one, by 0.35 eV on average."], "caution": "Some of these results are doubtful; see the notes after them.", "values": {"refractive_index_at_long_wavelengths": 3.95, "electronic_permittivity": 15.6, "refractive_index_at_589_nm": 3.61, "refractive_index_at_589_nm_by_polarisation": {"along a": 3.81, "along b": 3.68, "along c": 3.42}, "birefringence_at_long_wavelengths": 0.6, "birefringence_at_589_nm": 0.39, "abbe_number": null, "onset_of_direct_absorption_at_1_per_μm_eV": 1.01, "onset_above_band_gap_eV": 0.3, "onset_of_direct_absorption_at_10_per_μm_eV": 1.36, "direct_absorption_at_589_nm_per_μm": 43, "efficiency_of_an_ideal_solar_cell_0.5_μm_thick_by_direct_absorption_percent": 19.6}, "structure": {"cell": {"a": 8.174, "b": 3.999, "c": 13.646}, "sites": [["La", "4c", 0.1051, 0.25, 0.1707], ["Rh", "4c", 0.329, 0.25, 0.951], ["Se", "4c", -0.0003, 0.25, 0.3994], ["Se", "4c", 0.1804, 0.25, 0.7884], ["Se", "4c", 0.3444, 0.25, 0.501]], "relaxed_in": "r²SCAN", "starting_structure": "a calculated one from the Open Quantum Materials Database"}, "ground_state": {"method": "r²SCAN", "program": "dft", "energy_above_hull_meV_per_atom": 4, "magnetic_order": "none"}, "notes_on_the_results": {"notes": ["Every transition is moved up by 0.23 eV, which makes the least direct gap 0.71 eV, as in HSE06. That is also its band gap.", "The transition across r²SCAN's least direct gap, at Γ, is forbidden or nearly so: its Kane energy 2|p|²/m is under 0.01 eV. The first transition at that point whose mean Kane energy is 1 eV or more lies 0.73 eV higher.", "Some polarisation reaches 1 per μm at 0.86 eV, and at 1.14 eV all of them do, a spread of 0.27 eV. By axis, it is first reached at 1.01 eV along a, 1.14 eV along b and 0.86 eV along c.", "Up to 8 eV, the mean ε₂, smoothed by 0.1 eV, has a peak of 17 at 1.7 eV.", "Light of 589 nm lies above the direct gap, so the index there is the real part of a complex one, which we haven't tested and which can change fast with the wavelength. The mean index doesn't rise from 656 nm to 486, where it is 4.15 and 3.13, so it has no Abbe number.", "Sunlight (AM1.5G) offers 60.0 mA/cm² above the band gap of 0.71 eV, of which a film 500 nm thick on a mirror, with no reflection at its front, absorbs 49.3. With only the radiative loss of a perfect absorber with that gap, a film's efficiency would be 19.6%.", "Spin–orbit coupling, which is left out, narrows the band gap by 0.06 eV, and may move the onsets by as much.", "The remaining notes are on the crystal's structure and ground state.", "In r²SCAN, a gap as narrow as this crystal's is often half the real one, or less."]}, "run_times": {"this_property": ["HSE06 single point with band energies (20 atoms, 32 k-points, bands at 4 k-points): 64 s on 32 vCPUs (AMD EPYC).", "HSE06 single point (20 atoms, 32 k-points): 4.0 min on 32 vCPUs (AMD EPYC).", "r²SCAN single point with independent-particle optics, 2 runs (20 atoms, 72 k-points): 88 s (1 k-point for the optics, 93 empty bands) and 29 min (152 empty bands, k·p interpolation between the k-points) on 4 vCPUs (AMD EPYC).", "Together these used 4.8 vCPU-hours."]}}